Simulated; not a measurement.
{"formula": "Ga2AsP", "space_group": "R3m", "property": "infrared spectrum", "method": {"name": "r²SCAN, from the harmonic vibrations at Γ and the Born charges", "program": "dft", "known_error": "In our tests of r²SCAN on 200 measured infrared and Raman lines of 41 crystals, half of the frequencies were within 1.6% and nine in ten within 7%, soft ones worst, but no intensity was compared with a measurement."}, "notes": ["By symmetry, the optical modes are 3A1 + 3E, seen in both Raman and infrared spectra.", "Only a few kinds of bond are examined in naming a mode's motion, so it may also stretch others.", "The lines are at their harmonic, transverse frequencies. Stability away from Γ wasn't calculated. Intensities are areas, averaged over directions and for a mole of the formula as it's written. A relative one has the largest as 100. Brackets give the direction of the field that is absorbed. Only the main shares of the kinetic energy are given.", "The remaining notes are on the crystal's structure and ground state.", "The gap in r²SCAN is typically 20 to 30% too narrow, by our tests."], "caution": "The crystal's structure or ground state is in some doubt; see the notes after the results.", "structure": {"cell": {"a": 3.93, "c": 19.261}, "sites": [["Ga", "3a", 0, 0, 0], ["Ga", "3a", 0, 0, 0.4952], ["As", "3a", 0, 0, 0.6224], ["P", "3a", 0, 0, 0.1226]], "relaxed_in": "r²SCAN", "starting_structure": "a calculated one from the Materials Project"}, "values": {"infrared_active_lines": 6, "strongest_line_cm-1": 342, "its_intensity_km_per_mol": 493, "total_intensity_km_per_mol": 1037, "highest_polar_longitudinal_frequency_cm-1": 378, "lines": [{"frequency_cm-1": 74, "symmetry": "E (⊥ c)", "relative_intensity": 0, "raman_active": true, "kinetic_energy": "Ga 65%, As 20%, P 15%"}, {"frequency_cm-1": 226, "symmetry": "A1 (∥ c)", "relative_intensity": 0, "raman_active": true, "kinetic_energy": "Ga 94%"}, {"frequency_cm-1": 254, "symmetry": "A1 (∥ c)", "relative_intensity": 19, "raman_active": true, "kinetic_energy": "As 65%, Ga 31%", "motion": "stretches Ga–As"}, {"frequency_cm-1": 273, "symmetry": "E (⊥ c)", "relative_intensity": 40, "raman_active": true, "kinetic_energy": "Ga 50%, As 50%", "motion": "stretches Ga–As"}, {"frequency_cm-1": 342, "symmetry": "E (⊥ c)", "relative_intensity": 100, "raman_active": true, "kinetic_energy": "P 72%, Ga 28%", "motion": "stretches Ga–P"}, {"frequency_cm-1": 356, "symmetry": "A1 (∥ c)", "relative_intensity": 52, "raman_active": true, "kinetic_energy": "P 82%, Ga 18%", "motion": "stretches Ga–P"}]}, "ground_state": {"method": "r²SCAN", "program": "dft", "energy_above_hull_meV_per_atom": 10, "magnetic_order": "none"}, "notes_on_the_results": {"notes": ["The Born charges, as means over directions and each element's atoms, are 2.15 for Ga, −2.01 for As and −2.28 for P.", "The remaining notes are on the crystal's structure and ground state.", "Another structure of this formula, one from Alexandria in space group I-42d, lies 6 meV per atom below the crystal."]}, "run_times": {"this_property": ["r²SCAN DFPT Γ-point phonons, permittivity and Born charges with their ground state (4 atoms, 256 k-points, 864-point k-mesh for the density and further k-points of its own for the field's response): 1.8 min on 4 vCPUs (AMD EPYC)."]}}